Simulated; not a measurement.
{"formula": "Na2Ti3O7", "space_group": "P2_1/m", "property": "the electronic and static permittivities, Born charges and optical vibrations at Γ", "method": {"name": "the dielectric response, starting from the crystal as relaxed in PBE", "program": "our DFT code", "run_in": "PBE", "as_run": ["Our DFT code calculated the response to a field and the vibrations at Γ by perturbation theory in PBE, for the relaxed crystal."], "by_quantity": ["birefringence: PBE, of the electrons alone, at long wavelengths; in size", "refractive index: PBE, of the electrons alone, at long wavelengths"], "in_general": "Perturbation theory gives the electronic permittivity and, except in most magnets, the Born charges. Where it can't take the ground state's functional, another stands in. Harmonic vibrations give the ions' part. Against measurements, r²SCAN's electronic permittivity was typically 5% off (HSE06's 2%), at worst 31% high or 66% low, and the top frequency 3%. Across 120 crystals, r²SCAN's static permittivity was typically 4% off below 20, and 21% above. Our DFT code gives the electrons' response and force constants. A repeat uses VASP. Our own scripts take slopes where runs give only forces or Berry phases, impose symmetry and sum rules, find the modes, and apply Gonze and Lee's formulas."}, "notes": ["Our DFT code calculated the response to a field and the vibrations at Γ by perturbation theory in PBE, for the relaxed crystal."], "values": {"electronic_permittivity": 4.49, "static_permittivity": 32.6, "refractive_index": 2.118, "birefringence": 0.304, "lowest_optical_vibration_at_Γ_in_cm⁻¹": 62, "highest_vibration_at_Γ_without_the_longitudinal_shift_in_cm⁻¹": 871, "highest_vibration_at_Γ_with_the_longitudinal_shift_in_cm⁻¹": 911}, "structure": {"cell": {"a": 8.652, "b": 3.812, "c": 9.237, "beta": 101.69}, "sites": [["Na", "2e", 0.0002, 0.25, 0.1573], ["Na", "2e", 0.1809, 0.25, 0.5906], ["Ti", "2e", 0.532, 0.25, 0.2791], ["Ti", "2e", 0.6469, 0.25, 0.9843], ["Ti", "2e", 0.7473, 0.25, 0.6742], ["O", "2e", 0.3058, 0.25, 0.3183], ["O", "2e", 0.415, 0.25, 0.0441], ["O", "2e", 0.5138, 0.25, 0.7529], ["O", "2e", 0.6511, 0.25, 0.4606], ["O", "2e", 0.7183, 0.25, 0.186], ["O", "2e", 0.8234, 0.25, 0.9081], ["O", "2e", 0.942, 0.25, 0.654]], "relaxed_in": "PBE", "starting_structure": "a measured one from the Crystallography Open Database"}, "notes_on_the_results": {"notes": ["Electronic permittivity ε∞, with the ions held: 4.82 along b, and from 3.69 to 4.95 in the plane of a and c, with a mean of 4.49. Well below the gap and above the vibrations, the mean gives a refractive index of 2.118, and the birefringence is 0.304.", "Born charges in e, as means over directions, with their range over an element's sites: Na +1.21 to +1.22, Ti +4.52 to +5.01, O −2.71 to −1.94.", "Static permittivity, with the ions free and the cell held: 27.3 along b, and from 10.1 to 60.4 in the plane of a and c, with a mean of 32.6. Of the 28.1 that the ions add to the mean, 8.23 comes from the vibration at 62 cm⁻¹ (kinetic energy 86% Na and 10% O), 3.87 from that at 176 cm⁻¹ (54% Na, 25% O and 22% Ti) and 3.25 from that at 208 cm⁻¹ (44% Na, 31% O and 25% Ti). The polar vibrations' mean frequency, weighted by what each adds and taken over inverse squares, is 103 cm⁻¹.", "Optical vibrations at Γ, without the longitudinal shift, run from 62 to 871 cm⁻¹, and number 69. The lowest one's kinetic energy is 86% Na and 10% O, and the highest one's 82% O and 18% Ti. With the field that a long polar wave brings, the highest frequency in any direction is 911 cm⁻¹."]}, "run_times": {"this_calculation": ["Our DFT code, PBE DFPT Γ-point phonons, permittivity and Born charges with their ground state (24 atoms, 36 k-points, 128-point k-mesh for the field's response in a reduced basis): 6.0 min on 16 vCPUs (AMD EPYC)."]}}